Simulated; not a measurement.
{"formula": "Cu3Ag", "space_group": "Pm-3m", "property": "orbital make-up of the electronic states", "method": {"name": "r²SCAN, with Löwdin's projections of the states", "program": "our DFT code", "known_error": "In our tests on 61 crystals, our DFT code and VASP agreed within 0.05 eV on a centre and 1 point on a share nine times in ten, but another choice of orbitals often changes a share by 10 to 60% of itself, and typically moves a centre by 0.1 eV, or by 0.3 for an early metal's d and 0.7 for a metal's p."}, "notes": ["Our DFT code projects the states on free atoms' orbitals, made orthogonal by Löwdin's method, and our own script averages over energy, so counts and shares are approximate.", "A shell's centre is the mean energy of the middle 80% of its filled states, over all its element's atoms, and its marks are the means around their 10% and 90% points. Its count includes its share of the bonds, so a formally empty shell has one too.", "Energies are from the Fermi level, and states are counted down to −12 eV. A shell may have gaps between its marks, so its centre is a mean and needn't be a level. Weight in a distant band can pull a mark far out, and the centre too.", "Densities of states are of both spins, and are converged to about 5%, except beside narrow peaks and in dips. Those at the Fermi level are averaged over about 0.1 eV, so beside a steep edge they take in its tail."], "caution": "Some of these results are doubtful; see the notes after them.", "structure": {"cell": {"a": 3.727}, "sites": [["Cu", "3c", 0, 0.5, 0.5], ["Ag", "1a", 0, 0, 0]], "relaxed_in": "r²SCAN", "starting_structure": "an ordered model of a disordered alloy, made by putting other elements into a structure from the Materials Project or the Crystallography Open Database and relaxing it with the learned potential PET-OMat"}, "values": {"filled_shells": {"Cu 3d": {"electrons_per_atom": 9.8, "centre_eV": -2.77, "lower_mark_eV": -4.3, "upper_mark_eV": -1.9}, "Ag 4d": {"electrons_per_atom": 9.8, "centre_eV": -5.49, "lower_mark_eV": -6.4, "upper_mark_eV": -3.0}}, "states_at_the_fermi_level_per_eV_per_atom": 0.29, "mean_states_per_eV_per_atom_in_ranges_from_the_fermi_level": {"−1.5 to 0 eV": 0.31, "−0.3 to 0 eV": 0.26, "0 to 0.3 eV": 0.28, "0 to 1.5 eV": 0.26}, "shares_at_the_fermi_level_percent": {"Cu 3d": 23, "Ag 4d": 6, "the rest": 71}, "states_at_the_fermi_level_per_eV_per_atom_of_its_element": {"Cu 3d": 0.088, "Ag 4d": 0.065}}, "ground_state": {"method": "r²SCAN", "program": "our DFT code", "energy_above_hull_meV_per_atom": 101, "magnetic_order": "none"}, "notes_on_the_results": {"notes": ["Within 1.5 eV of the Fermi level the density of states, per eV and atom and averaged over about 0.1 eV, is highest (0.41) at the lower end of that range. Within 1.5 eV of the Fermi level it is lowest (0.24) at −0.35 eV.", "The rest of the states lies in shells that aren't named, such as most elements' outer s, or in no orbital, as between the atoms. At the Fermi level it is so large that the named shells are a poor description. Most metals' empty p shells aren't projected on, so their neighbours' counts and shares take in part of that weight.", "The remaining notes are on the crystal's structure and ground state.", "Another structure of this formula, one from OQMD in space group P4/nmm, lies 43 meV per atom below the crystal."]}, "run_times": {"this_property": ["Our DFT code, r²SCAN single point with density of states (4 atoms, 10×10×10 k-mesh, 18×18×18 k-mesh for the density of states): 11 s on 4 vCPUs (AMD EPYC)."]}}